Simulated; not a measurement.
{"formula": "YTaO4", "space_group": "I4_1/a", "property": "band gap under pressure", "method": {"name": "r²SCAN, from cells of slightly less and more volume with the shape and atoms relaxed, at 0 K", "program": "dft", "known_error": "In our tests of r²SCAN on nine mostly stiff crystals without moments, the gap's dE/d ln V was on average 1.0 eV from the measured one and its dE/dP 7 meV per GPa, though a soft crystal's error per GPa can be many times that."}, "notes": ["The slopes leave out spin–orbit coupling, which can change them.", "The remaining notes are on the crystal's structure and ground state.", "In a wide-gap oxide of Ti, V, Nb, Ta, Mo or W, the gap in r²SCAN is typically 0 to 15% below the measured edge of absorption, by our tests."], "caution": "Some of these results are doubtful; see the notes after them.", "values": {"gap_slope_with_pressure_meV_per_GPa": 1.0, "gap_slope_with_log_volume_eV": -0.14, "least_direct_gap_slope_with_log_volume_eV": -1.1, "hydrostatic_bulk_modulus_GPa": 138}, "structure": {"origin_choice": 2, "cell": {"a": 5.198, "c": 10.96}, "sites": [["Y", "4a", 0, 0.25, 0.125], ["Ta", "4b", 0, 0.25, 0.625], ["O", "16f", 0.1793, 0.0015, 0.7156]], "relaxed_in": "r²SCAN", "starting_structure": "a guess, made by putting other elements into another crystal's structure, and relaxing or resizing it with learned potentials"}, "ground_state": {"method": "r²SCAN", "program": "dft", "energy_above_hull_meV_per_atom": 15, "band_gap_eV": 4.97, "band_gap_with_spin_orbit_eV": 4.95, "magnetic_order": "none"}, "notes_on_the_results": {"notes": ["With 2% less and more volume (steps of 0.02 in ln V), and the shape and atoms relaxed, the pressure changes by +2.88 and −2.66 GPa, which is a bulk modulus of 138 GPa. Each 1% of volume changes a by 0.27% and c by 0.46%.", "The r²SCAN gap changes by +2 meV when squeezed and by −3 meV when stretched, so dE/d ln V is −0.14 eV and dE/dP is 1.0 meV per GPa.", "The least direct gap changes by +21 meV when squeezed and by −23 meV when stretched, so its dE/d ln V is −1.10 eV and its dE/dP is 7.9 meV per GPa.", "In this method a strain lowers the structure's energy, so it is mechanically unstable, and these results are for it with its symmetry kept.", "A slope of under 1 eV in the volume is within the method's error, so even its sign is unsure.", "The remaining notes are on the crystal's structure and ground state.", "The crystal lies 15 meV per atom above another structure of this formula, a measured one (COD 1535553) in space group P2/c."]}, "run_times": {"this_property": ["r²SCAN relaxation in a fixed cell, 5 runs (12 atoms, 245 k-points): from 6 s (1 step) to 11 s (4 steps) on 16 vCPUs (AMD EPYC), summing to 41 s.", "r²SCAN single point with band energies, 3 runs (12 atoms, 75 k-points, bands at 28 k-points): 6 to 7 s each on 4 vCPUs (AMD EPYC), summing to 20 s.", "Together these used 12 vCPU-minutes."]}}